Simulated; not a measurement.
{"formula": "Ca8NiAu2", "space_group": "C2/m", "property": "Mössbauer parameters", "of": {"nucleus": "197Au"}, "method": {"name": "r²SCAN", "program": "dft", "known_error": "Those of linear gold(I) were 11 to 38% too small, and those of square-planar gold(III) up to 1.9 mm/s off, most of all where the measured one is near zero."}, "notes": ["Spin–orbit coupling is left out, which can move the gradients at and beside Au. In our tests it moved some heavy elements' by next to nothing, and Bi's in Bi₂Se₃ by over half.", "The line was fitted to shifts from −1.47 to +2.45 mm/s, so one outside that range may be further off."], "values": {"sites": {"Au": {"isomer_shift_mm_per_s": null, "quadrupole_splitting_mm_per_s": -1.56, "Vzz_1e21_V_per_m2": -14.2, "asymmetry": 0.48, "Vzz_axis": "at 68° to its shortest bond (to Ca)"}}}, "structure": {"cell": {"a": 12.554, "b": 9.087, "c": 6.796, "beta": 107.73}, "sites": [["Ca", "4i", 0.1309, 0, 0.7469], ["Ca", "4i", 0.4203, 0, 0.2192], ["Ca", "8j", 0.145, 0.2013, 0.2481], ["Ni", "2a", 0, 0, 0], ["Au", "4i", 0.3204, 0, 0.5678]], "relaxed_in": "r²SCAN", "starting_structure": "a guess, made by putting other elements into a known structure and scaling its cell"}, "ground_state": {"method": "r²SCAN", "program": "dft", "energy_above_hull_meV_per_atom": 52, "magnetic_order": "none"}, "notes_on_the_results": {"notes": ["The parameters are for atoms at rest. Velocities are for the γ ray of 77.3 keV. The splitting has the sign of eQVzz, for the ground level's tabulated quadrupole moment Q of +547 mb (Stone, IAEA, INDC(NDS)-0833, 2021).", "At Au the isomer shift comes out as +7.59 mm/s.", "By Löwdin's projections in the DFT code, Au's d orbitals hold 9.68 electrons, and dxy + dx²−y² − (dxz + dyz)/2 − dz² is −0.01, with z along the axis of Vzz. These counts move charge from anions to cations, so they compare only between sites with like neighbours, and to about 0.03 electron. A positive imbalance makes Vzz more positive, but uneven p orbitals, which aren't counted, often outweigh it.", "The isomer shift is against a source in Pt, from the density at the nucleus by a straight line that is fitted to the measured shifts of 12 sites. It misses those by nearly a fifth of their range, so the shift isn't given as a value."]}, "run_times": {"this_property": ["r²SCAN single point with electric field gradients (11 atoms, 490 k-points): 93 s on 4 vCPUs (Intel Xeon).", "r²SCAN single point with electric field gradients on a coarser k-mesh as a check (11 atoms, 256 k-points): 2.4 min on 4 vCPUs (Intel Xeon).", "r²SCAN single point (11 atoms, 256 k-points): 26 s on 16 vCPUs (AMD EPYC).", "Together these used 23 vCPU-minutes."]}}